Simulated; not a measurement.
{"formula": "Mg3(AsO4)2", "space_group": "P2_1/c", "property": "band gap under pressure", "method": {"name": "r²SCAN, from cells of slightly less and more volume with the shape and atoms relaxed, at 0 K", "program": "dft", "known_error": "In our tests of r²SCAN on nine mostly stiff crystals without moments, the gap's dE/d ln V was on average 1.0 eV from the measured one and its dE/dP 7 meV per GPa, though a soft crystal's error per GPa can be many times that."}, "notes": ["The remaining notes are on the crystal's structure and ground state.", "The gap in r²SCAN is typically 20 to 30% too narrow, by our tests."], "caution": "The crystal's structure or ground state is in some doubt; see the notes after the results.", "structure": {"cell": {"a": 5.313, "b": 8.326, "c": 9.012, "beta": 120.39}, "sites": [["Mg", "2a", 0, 0, 0], ["Mg", "4e", 0.0028, 0.1428, 0.6033], ["As", "4e", 0.349, 0.6961, 0.3054], ["O", "4e", 0.1727, 0.6244, 0.7413], ["O", "4e", 0.2014, 0.5654, 0.1403], ["O", "4e", 0.2652, 0.6474, 0.4573], ["O", "4e", 0.2899, 0.199, 0.115]], "relaxed_in": "r²SCAN", "starting_structure": "a calculated one from the Materials Project"}, "values": {"gap_slope_with_pressure_meV_per_GPa": 53.3, "gap_slope_with_log_volume_eV": -3.59, "least_direct_gap_slope_with_log_volume_eV": -3.79, "hydrostatic_bulk_modulus_GPa": 67.3}, "ground_state": {"method": "r²SCAN", "program": "dft", "energy_above_hull_meV_per_atom": 7, "band_gap_eV": 4.75, "magnetic_order": "none"}, "notes_on_the_results": {"notes": ["With 2% less and more volume (steps of 0.02 in ln V), and the shape and atoms relaxed, the pressure changes by +1.40 and −1.29 GPa, which is a bulk modulus of 67.3 GPa. Each 1% of volume changes a by 0.08%, b by 0.41% and c by 0.31%, and the angles too.", "The r²SCAN gap changes by +71 meV when squeezed and by −73 meV when stretched, so dE/d ln V is −3.59 eV and dE/dP is 53.3 meV per GPa.", "The least direct gap changes by +74 meV when squeezed and by −78 meV when stretched, so its dE/d ln V is −3.79 eV and its dE/dP is 56.3 meV per GPa.", "The remaining notes are on the crystal's structure and ground state.", "The crystal lies 7 meV per atom above another structure of this formula, one from the Materials Project in space group I-4."]}, "run_times": {"this_property": ["r²SCAN relaxation in a fixed cell, 7 runs (26 atoms, 112 k-points): from 13 s (1 step) to 28 s (5 steps) on 16 vCPUs (AMD EPYC), summing to 2.6 min.", "r²SCAN single point with band energies, 3 runs (26 atoms, 36 k-points): from 10 s (bands at 53 k-points) to 12 s (bands at 54 k-points) on 16 vCPUs (AMD EPYC), summing to 33 s.", "Together these used 51 vCPU-minutes."]}}